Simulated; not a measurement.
{"formula": "Y2BiF11", "space_group": "Ibam", "property": "phonon spectrum", "method": {"name": "harmonic phonons by finite displacements in r²SCAN", "program": "Our DFT code for the forces and phonopy 4.13 for the interpolation, with our own scripts for the force constants and sums", "known_error": "In our tests of r²SCAN, 11 of 136 crystals with a measured structure had an imaginary mode, and in 7 crystals whose lowest mode was at 20i to 73i cm⁻¹, VASP's lay within 9 cm⁻¹ of it."}, "notes": ["The force constants are from frozen waves at 5 distinct wavevectors, on a superlattice that is at least 15 Å across.", "The LO–TO splitting is from Born charges and ε∞ found by perturbation theory in our DFT code with r²SCAN.", "The optical frequencies at Γ are without the shift of the longitudinal modes.", "The zone's boundary is listed only where a wave doubles the cell.", "The dispersion's lines are in the reciprocal axes of the conventional cell, and run from Γ up to the wave that doubles the primitive cell. A point with * is interpolated, which is least sure for the lowest branches, and can make a real mode imaginary. At ζ = 0 the longitudinal modes have their shift for that direction.", "A negative frequency is an imaginary one.", "Wavevectors q are in the reciprocal axes of the conventional cell.", "The vibrations are calculated without spin–orbit coupling, which can shift them with such heavy atoms.", "The remaining notes are on the crystal's structure and ground state.", "The gap of a halide in r²SCAN is typically 25 to 35% too narrow, by our tests."], "caution": "Some of these results are doubtful; see the notes after them.", "structure": {"cell": {"a": 7.938, "b": 10.213, "c": 10.694}, "sites": [["Y", "8j", 0.1362, 0.3182, 0], ["Bi", "4a", 0, 0, 0.25], ["F", "4d", 0.5, 0, 0], ["F", "8j", 0.1291, 0.7209, 0], ["F", "16k", 0.0919, 0.1637, 0.1504], ["F", "16k", 0.2049, 0.064, 0.3585]], "relaxed_in": "r²SCAN", "starting_structure": "a calculated one from the Alexandria database"}, "values": {"has_imaginary_modes": true, "most_imaginary_frequency_cm-1": -59, "most_imaginary_at": "q = (0, 0, 1)", "highest_frequency_cm-1": 627, "optical_frequencies_at_gamma_cm-1": [-43, -34, -34, 29, 76, 77, 82, 85, 91, 94, 101, 106, 114, 117, 120, 126, 126, 130, 141, 142, 145, 148, 150, 151, 153, 160, 165, 165, 172, 177, 184, 203, 210, 215, 218, 226, 234, 234, 245, 249, 252, 255, 266, 281, 281, 285, 286, 287, 288, 292, 297, 302, 303, 306, 308, 316, 317, 326, 339, 376, 376, 380, 382, 394, 404, 418, 422, 438, 439, 445, 456, 458, 462, 470, 502, 506, 534, 543, 553, 598, 619], "highest_longitudinal_frequency_at_gamma_cm-1": 624, "frequencies_at_zone_boundary_cm-1": {"q = (0, 0, 1)": [-59, -26, 32, 52, 68, 71, 71, 77, 86, 89, 90, 98, 100, 104, 106, 107, 115, 116, 122, 126, 128, 133, 135, 138, 145, 148, 152, 154, 154, 175, 184, 186, 196, 196, 212, 215, 223, 224, 232, 238, 239, 243, 245, 249, 259, 264, 264, 265, 269, 289, 289, 290, 293, 293, 304, 311, 311, 313, 316, 320, 335, 341, 373, 376, 378, 378, 378, 392, 396, 403, 440, 458, 460, 463, 464, 474, 501, 508, 523, 542, 542, 569, 605, 622], "q = (0, 1/2, 1/2)": [-54, -54, 46, 46, 59, 59, 67, 67, 76, 76, 87, 87, 101, 101, 109, 109, 122, 122, 131, 131, 138, 138, 143, 143, 144, 144, 156, 156, 166, 166, 171, 171, 192, 192, 196, 196, 219, 219, 234, 234, 248, 248, 256, 256, 264, 264, 275, 275, 282, 282, 287, 287, 293, 293, 302, 302, 315, 315, 319, 319, 335, 335, 377, 377, 381, 381, 390, 390, 408, 408, 447, 447, 455, 455, 464, 464, 506, 506, 539, 539, 551, 551, 612, 612], "q = (1/2, 1/2, 0)": [-49, -46, 38, 52, 55, 69, 71, 80, 84, 85, 91, 92, 96, 98, 102, 119, 120, 121, 124, 124, 132, 133, 139, 141, 145, 147, 160, 168, 169, 169, 175, 189, 190, 194, 198, 199, 213, 217, 221, 227, 242, 247, 250, 252, 257, 264, 271, 273, 280, 284, 292, 294, 301, 303, 303, 308, 311, 316, 316, 316, 323, 328, 375, 377, 380, 383, 384, 394, 395, 428, 440, 453, 457, 458, 464, 470, 471, 471, 537, 543, 580, 602, 602, 614], "q = (1/2, 0, 1/2)": [-33, -33, 41, 41, 60, 60, 70, 70, 86, 86, 97, 97, 99, 99, 108, 108, 112, 112, 122, 122, 126, 126, 144, 144, 146, 146, 161, 161, 172, 172, 179, 179, 188, 188, 199, 199, 222, 222, 233, 233, 238, 238, 256, 256, 257, 257, 276, 276, 281, 281, 290, 290, 296, 296, 309, 309, 313, 313, 316, 316, 327, 327, 375, 375, 377, 377, 396, 396, 408, 408, 445, 445, 462, 462, 462, 462, 477, 477, 540, 540, 582, 582, 614, 614]}, "dispersion_cm-1": {"(ζ, 0, 0)": {"ζ = 0": [-43, -34, -34, 0, 0, 0, 29, 76, 77, 82, 85, 91, 94, 101, 106, 114, 118, 120, 126, 126, 130, 141, 144, 145, 148, 150, 151, 153, 160, 165, 172, 177, 184, 191, 203, 210, 215, 218, 226, 234, 236, 245, 249, 252, 266, 281, 281, 285, 286, 287, 288, 292, 293, 297, 302, 303, 306, 312, 316, 317, 326, 339, 376, 376, 380, 382, 394, 404, 418, 422, 438, 439, 445, 458, 461, 462, 470, 502, 534, 543, 546, 598, 619, 624], "ζ = 1/2*": [-37, -32, 32, 35, 62, 67, 67, 78, 79, 83, 92, 93, 102, 102, 110, 113, 116, 116, 117, 120, 128, 135, 137, 142, 149, 156, 165, 166, 168, 169, 174, 176, 182, 186, 199, 206, 220, 221, 227, 230, 243, 244, 253, 253, 261, 266, 267, 270, 283, 286, 293, 293, 294, 296, 304, 309, 314, 314, 314, 316, 327, 329, 374, 376, 376, 380, 387, 394, 409, 412, 440, 455, 459, 460, 464, 466, 470, 480, 537, 543, 579, 583, 610, 627], "ζ = 1": [-59, -26, 32, 52, 68, 71, 71, 77, 86, 89, 90, 98, 100, 104, 106, 107, 115, 116, 122, 126, 128, 133, 135, 138, 145, 148, 152, 154, 154, 175, 184, 186, 196, 196, 212, 215, 223, 224, 232, 238, 239, 243, 245, 249, 259, 264, 264, 265, 269, 289, 289, 290, 293, 293, 304, 311, 311, 313, 316, 320, 335, 341, 373, 376, 378, 378, 378, 392, 396, 403, 440, 458, 460, 463, 464, 474, 501, 508, 523, 542, 542, 569, 605, 622]}, "(0, ζ, 0)": {"ζ = 0": [-43, -34, -34, 0, 0, 0, 29, 76, 77, 82, 85, 91, 94, 101, 106, 114, 117, 120, 126, 130, 130, 141, 142, 145, 148, 150, 151, 153, 165, 165, 172, 177, 184, 195, 203, 210, 218, 226, 233, 234, 241, 245, 252, 255, 260, 266, 281, 285, 286, 286, 288, 288, 292, 297, 302, 303, 306, 308, 316, 317, 326, 339, 376, 376, 380, 382, 394, 404, 421, 422, 438, 439, 445, 456, 458, 462, 502, 506, 534, 543, 553, 579, 598, 619], "ζ = 1/2*": [-56, -53, 33, 53, 54, 60, 69, 72, 75, 83, 87, 94, 97, 98, 101, 110, 117, 124, 132, 133, 133, 137, 139, 145, 147, 152, 154, 157, 160, 164, 173, 178, 186, 186, 200, 208, 213, 221, 230, 238, 243, 252, 253, 254, 262, 265, 275, 276, 283, 284, 286, 291, 291, 291, 294, 305, 314, 315, 315, 321, 332, 339, 376, 377, 381, 382, 390, 394, 395, 418, 439, 453, 455, 457, 462, 465, 504, 506, 533, 538, 542, 575, 612, 612], "ζ = 1": [-59, -26, 32, 52, 68, 71, 71, 77, 86, 89, 90, 98, 100, 104, 106, 107, 115, 116, 122, 126, 128, 133, 135, 138, 145, 148, 152, 154, 154, 175, 184, 186, 196, 196, 212, 215, 223, 224, 232, 238, 239, 243, 245, 249, 259, 264, 264, 265, 269, 289, 289, 290, 293, 293, 304, 311, 311, 313, 316, 320, 335, 341, 373, 376, 378, 378, 378, 392, 396, 403, 440, 458, 460, 463, 464, 474, 501, 508, 523, 542, 542, 569, 605, 622]}, "(0, 0, ζ)": {"ζ = 0": [-42, -34, -34, 0, 0, 0, 29, 76, 77, 83, 85, 91, 94, 101, 106, 114, 117, 120, 126, 126, 130, 142, 145, 148, 149, 150, 153, 158, 160, 165, 165, 172, 184, 203, 210, 215, 218, 224, 233, 234, 245, 249, 252, 255, 262, 266, 281, 281, 285, 286, 287, 288, 292, 297, 302, 304, 306, 308, 316, 317, 326, 339, 376, 376, 380, 382, 394, 404, 418, 422, 438, 445, 456, 458, 462, 470, 502, 506, 525, 534, 543, 553, 598, 619], "ζ = 1/2*": [-46, -35, 16, 49, 56, 61, 68, 70, 75, 76, 77, 89, 99, 99, 101, 106, 109, 119, 126, 130, 133, 141, 144, 144, 145, 151, 152, 152, 158, 169, 177, 183, 190, 196, 207, 215, 221, 224, 229, 236, 243, 246, 249, 258, 259, 265, 269, 275, 277, 283, 289, 289, 290, 302, 302, 306, 306, 309, 318, 323, 332, 338, 374, 375, 378, 382, 386, 403, 406, 408, 440, 449, 459, 462, 466, 471, 502, 508, 523, 538, 543, 561, 602, 620], "ζ = 1": [-59, -26, 32, 52, 68, 71, 71, 77, 86, 89, 90, 98, 100, 104, 106, 107, 115, 116, 122, 126, 128, 133, 135, 138, 145, 148, 152, 154, 154, 175, 184, 186, 196, 196, 212, 215, 223, 224, 232, 238, 239, 243, 245, 249, 259, 264, 264, 265, 269, 289, 289, 290, 293, 293, 304, 311, 311, 313, 316, 320, 335, 341, 373, 376, 378, 378, 378, 392, 396, 403, 440, 458, 460, 463, 464, 474, 501, 508, 523, 542, 542, 569, 605, 622]}}, "density_of_states": {"bin_width_cm-1": 40, "percent_of_modes": [1, 7, 10, 12, 9, 8, 9, 13, 3, 7, 2, 8, 1, 3, 2, 2], "percent_imaginary": 2.5}, "mean_frequency_cm-1": null, "zero_point_energy_meV_per_atom": null, "vibrational_entropy_J_per_K_mol_atoms": null, "isochoric_heat_capacity_J_per_K_mol_atoms": null}, "ground_state": {"method": "r²SCAN", "program": "our DFT code", "energy_above_hull_meV_per_atom": 73, "magnetic_order": "none"}, "notes_on_the_results": {"notes": ["There are imaginary modes at 5 of the 5 wavevectors that were calculated. The lowest calculated mode is 59i cm⁻¹ at the zone-boundary point q = (0, 0, 1). It has 99% of its kinetic energy on F, and moves the atoms mostly along c. F moves furthest. So the crystal would distort at 0 K, unless zero-point motion prevents it. Heat can make such a structure stable, which harmonic phonons can't show.", "The sums over the modes don't count as values, since they need every mode to be real. With every imaginary mode, which is 2.5% of all, taken as a real one of the same size, the sums over the zone give a mean frequency of 260 cm⁻¹, a zero-point energy of 48.3 meV per atom, and at 298 K an entropy of 26.4 and a heat capacity of 21.4 J/(K·mol of atoms). The lowest gap in the spectrum runs from 341 to 373 cm⁻¹."]}, "run_times": {"this_property": ["Our DFT code, r²SCAN single point (28 atoms, 4×4×4 k-mesh): 37 s on 4 vCPUs (Intel Xeon).", "Our DFT code, r²SCAN single point, 107 runs: from 15 s (28 atoms, 4×4×4 k-mesh) to 52 s (56 atoms, 32 k-points) on 16 vCPUs (AMD EPYC), summing to 62 min.", "Our DFT code, r²SCAN DFPT permittivity and Born charges with their ground state (28 atoms, 45 k-points, further k-points of its own for the field's response): 34 s on 16 vCPUs (AMD EPYC).", "phonopy, phonon spectrum and thermal properties from given force constants (28 atoms): 24 s on 4 vCPUs (Intel Xeon).", "phonopy, phonon density of states from given force constants (28 atoms): 7 s on 4 vCPUs (Intel Xeon).", "phonopy, phonon dispersion from given force constants (28 atoms): 2 s on 4 vCPUs (Intel Xeon).", "Together these used 17 vCPU-hours."]}}